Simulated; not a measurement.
{"formula": "K3At2Cl", "space_group": "P-3m1", "property": "band gap", "method": {"name": "HSE06, without phonons or spin–orbit coupling, but for the values that name the coupling", "program": "dft", "known_error": "We have no test against measurement on compounds of At, and in our tests on ten ionic halides to which it gave 4 to 6 eV, HSE06 was 1.1 to 2.6 eV narrower than the measured band gap."}, "notes": ["The change that spin–orbit coupling makes to the gap is from HSE06 made self-consistent with it.", "The remaining notes are on the crystal's structure and ground state.", "Nearly all the compounds of At from which the hull is built are copies of like elements' compounds, so a missing competing phase is likelier than usual.", "Spin–orbit coupling, left out unless a result names it, is strong in At. In our r²SCAN tests it raised four astatides' formation energies by 0.2 eV per At atom, lowered KAtF₄'s by as much, and narrowed the astatides' gaps by up to 0.9 eV."], "values": {"band_gap_eV": 3.98, "gap_type": "direct", "valence_top_at": "Γ", "conduction_bottom_at": "Γ", "least_direct_gap_eV": 3.98, "band_gap_with_spin_orbit_eV": 3.05, "least_direct_gap_with_spin_orbit_eV": 3.05}, "structure": {"cell": {"a": 4.838, "c": 11.938}, "sites": [["K", "1a", 0, 0, 0], ["K", "2d", "1/3", "2/3", 0.3661], ["At", "2d", "1/3", "2/3", 0.8168], ["Cl", "1b", 0, 0, 0.5]], "relaxed_in": "r²SCAN+rVV10", "starting_structure": "a guess, made by putting other elements into another crystal's structure, with its cell estimated from like compounds, by learned potentials and a fit to DFT's volumes"}, "ground_state": {"method": "r²SCAN+rVV10", "program": "dft", "energy_above_hull_meV_per_atom": 22, "band_gap_eV": 3.56, "band_gap_with_spin_orbit_eV": 2.71, "magnetic_order": "none"}, "run_times": {"this_property": ["HSE06 single point with band energies (6 atoms, 36 k-points, bands at 2 k-points): 16 s on 16 vCPUs (Intel Xeon).", "HSE06 single point (6 atoms, 36 k-points): 10 s on 16 vCPUs (Intel Xeon).", "HSE06+SOC single point (6 atoms, 36 k-points): 48 s on 16 vCPUs (AMD EPYC).", "Together these used 20 vCPU-minutes."]}}